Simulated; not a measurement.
{"formula": "Cu2O3", "space_group": "Fdd2", "property": "point defect", "of": {"defect": "N on O's site", "site": ["O", "16b", 0.018, 0.3318, 0.1223]}, "method": {"name": "r²SCAN supercell at one k-point, searched from several starting structures in PBEsol, corrected for its size, and set against HSE06's band edges", "program": "VASP 6.6.1, with our DFT code for the band edges and the permittivity, and pydefect 0.10.1 for the correction", "known_error": "Twenty-four acceptors' levels were 0.26 eV from measured ones on average, and mostly too deep; formation energies were 0.5 eV off for Schottky and Frenkel pairs, nearly all in halides, and a like calculation of neutral oxygen vacancies was 0.8 eV off."}, "caution": "Some of these results are doubtful; see the notes after them.", "values": {"host_band_gap_eV": 1.54, "stable_charges": [1, 0], "transition_levels": [{"charges": "+1/0", "above_valence_band_eV": 0.91, "below_conduction_band_eV": 0.63}], "formation_energy_with_fermi_level_at_valence_band_top_eV": {"+2": 2.56, "+1": 2.4, "0": 3.31}, "formation_energy_with_fermi_level_in_mid_gap_eV": 3.17, "growth_for_these_energies": {"chemical_potentials_from_elements_at_0_K_eV": {"N": -1.03, "O": 0.0}, "in_equilibrium_with": ["the phases into which the crystal would decompose, in its place", "N₂ gas at 1000 K and 1 bar"]}, "unpaired_electrons": {"+1": 0, "0": 1}}, "structure": {"cell": {"a": 9.577, "b": 11.875, "c": 3.446}, "sites": [["Cu", "16b", 0.1165, 0.2031, 0], ["O", "8a", 0, 0, 0.0763], ["O", "16b", 0.018, 0.3318, 0.1223]], "relaxed_in": "r²SCAN", "starting_structure": "a calculated one from the Alexandria database"}, "ground_state": {"method": "r²SCAN", "program": "our DFT code", "energy_above_hull_meV_per_atom": 73, "magnetic_order": "none"}, "notes_on_the_results": {"notes": ["Charges from +3 to −1 were calculated, in a supercell of 80 atoms whose images lie 9.6 Å apart. There, at one mean-value k-point, away from Γ, VASP relaxed 15 defect structures with PBEsol, and then, with r²SCAN, the best at each charge that the defect held. A relaxation stops, often at its first step in the second functional, once it is predicted to gain under 4 meV more in the first or 8 meV in the second, and that gain is counted. One that runs out of steps may have up to 50 meV left. The size correction (after Kumagai and Oba) uses a static permittivity of 11.3 to 17.8 by axis, from our DFT code's perturbation theory with r²SCAN. That functional gives this crystal a direct gap of only 0.42 eV, so the permittivity is a rough one, from a coarse k-mesh that avoids the points of high symmetry. Of two sites it is on the one that is lowest at a charge of −1, by 0.07 eV in PBEsol. Its other charges were started only there, and on another site its levels may differ.", "Aligned by the mean electrostatic potential, HSE06's valence-band top lies 0.88 eV below r²SCAN's, and its conduction-band bottom 0.31 eV above r²SCAN's, whose gap is 0.36 eV with the supercell's settings. Unless it is said below, a deep level stays put while those edges move, so its depth changes by that edge's shift.", "At a charge of 0, with one unpaired electron and 46% of the atoms' spin on one Cu, it has 1 O at 1.32 Å and 3 Cu at 1.88 to 2.01 Å, where O had 3 Cu at 1.85 to 1.88 Å, and lies 0.7 Å off the site. At a charge of +1, it has 1 O at 1.32 Å and 3 Cu at 1.88 to 2.04 Å, where O had 3 Cu at 1.85 to 1.88 Å, and lies 0.7 Å off the site.", "By these energies the crystal can't form from O₂ at 1000 K and 1 bar (−1.10 eV for O), so, of the growths that its competing phases allow, the one that needs the least of that gas is taken, whether or not it is the best. These energies put the crystal 71 meV per atom above its competing phases of other formulas, so it is taken as level with them, which narrows the chemical potentials' range or fixes them.", "Not every starting structure settled in the search for a distortion that traps an electron at a charge of +1, so a lower state at a charge of 0 may have been missed.", "With the Fermi level at the valence-band top, the formation energy is 5.85 eV at a charge of −1. By these runs that charge is never stable, and in a larger cell the defect may not keep it.", "No growth is in equilibrium with so unstable a crystal. Its own atoms' chemical potentials are on average 0.07 eV higher than those that are used, and one element's may be many times that, which would shift the formation energies, but not the levels.", "At a charge of +2, where it isn't stable, the last carriers may be the band's own, which only so small a cell holds near the defect. Only the nearest neighbours are listed, so longer bonds may be left out.", "The remaining notes are on the crystal's structure and ground state.", "In r²SCAN, a gap as narrow as this crystal's is often half the real one, or less."]}, "run_times": {"this_property": ["Our DFT code, r²SCAN single point (10 atoms, 160 k-points): 12 s on 4 vCPUs (Intel Xeon).", "Our DFT code, HSE06 single point with band energies (10 atoms, 192 k-points, bands at 3 k-points): 3.2 min on 16 vCPUs (Intel Xeon).", "Our DFT code, r²SCAN single point with band energies (10 atoms, 192 k-points, bands at 4 k-points): 13 s on 4 vCPUs (Intel Xeon).", "Our DFT code, r²SCAN DFPT permittivity and Born charges with their ground state (10 atoms, 81 k-points): 12 min on 4 vCPUs (Intel Xeon).", "Our DFT code, r²SCAN DFPT Γ-point phonons with their ground state (10 atoms, 81 k-points): 15 min on 16 vCPUs (AMD EPYC).", "pydefect, finite-size charge corrections, 15 runs: 1 to 3 s each on 4 vCPUs, summing to 32 s.", "Its runs, timed or not, include those on the perfect crystal, and any on an element, but not those behind its hull of competing phases."]}}